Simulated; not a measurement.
{"formula": "CuSb2", "space_group": "P-3m1", "property": "optical response and colour of a metal", "method": {"name": "r²SCAN+rVV10", "program": "dft", "known_error": "In our tests on 21 metals, its reflectance near 633 nm missed the measured one by 4 percentage points in the median, but by 19 to 28 in copper, TiN and AuAl₂, and in an earlier test by 38 in VN."}, "notes": ["The spectrum is that of independent particles, without local fields or spin–orbit coupling. The free electrons' damping isn't calculated, but taken as 0.1 eV. The transitions between bands are smeared by 0.1 eV, and their lifetimes, which would smooth peaks and dips, are left out.", "A reflectance is a flat surface's at normal incidence, and the colour is that of its mirror reflection in daylight. They and ε are means over polarisations. The film is free-standing and has that mean ε, and the sunlight is AM1.5G. The sphere is far smaller than the wavelength, and a value for a range is a mean over photon energy.", "r²SCAN+rVV10 puts the filled d bands of Cu too high, so any transitions from them begin too low, in a true metal by some tenths of an eV. Local fields would change ε most for light polarised perpendicular to its layers.", "The lowest plasmon is taken as the first energy at which ε₁ rises through zero with an ε₂ under 2, or under 5 if that zero is sharp. The strongest peak of energy loss can lie far higher. Over 8 eV ε₁ often grazes zero, so the plasmon can be many eV wide, and another zero could have counted. Its energy hasn't been tested against measurement."], "values": {"unscreened_plasma_energy_of_free_electrons_eV": 7.56, "least_unscreened_plasma_energy_over_polarisations_eV": 6.96, "polarisation_of_plasmon_and_onset": "across c", "lowest_plasmon_eV": 15.91, "interband_onset_eV": null, "reflectance_percent": {"450 nm": 76, "550 nm": 80, "633 nm": 80, "650 nm": 80}, "permittivity_at_633_nm": {"ε1": -30, "ε2": 27}, "interband_ε2": {"0.5 eV": 68, "0.75 eV": 57, "1 eV": 54, "1.25 eV": 56, "1.5 eV": 50, "2 eV": 25, "3 eV": 9.5, "5 eV": 4.3}, "plasmonic_quality_−ε1/ε2_at_633_nm": 1.1, "colour_CIELAB": {"L*": 92, "a*": -1, "b*": 3, "C*": 3}, "sunlight_absorbed_by_an_opaque_piece_percent": 21, "daylight_through_a_10_nm_film_percent": 15, "width_of_hyperbolic_range_eV": 0.0, "absorption_of_a_small_sphere_in_water_um2_per_um3": {"400 to 700 nm": 8.5, "700 to 1350 nm": 2.2}, "mean_interband_ε2_from_800_to_2500_nm": 56}, "structure": {"cell": {"a": 3.986, "c": 4.902}, "sites": [["Cu", "1a", 0, 0, 0], ["Sb", "2d", "1/3", "2/3", 0.2562]], "relaxed_in": "r²SCAN+rVV10", "starting_structure": "a calculated one from the Alexandria database"}, "ground_state": {"method": "r²SCAN+rVV10", "program": "dft", "energy_above_hull_meV_per_atom": 109, "magnetic_order": "none"}, "notes_on_the_results": {"notes": ["The free electrons' plasma energy is 7.56 eV (7.8 across c and 7.0 along c). The plasmon is given for light polarised across c, where the crystal conducts best. With the transitions between bands, the lowest plasmon lies at 15.91 eV, where that polarisation's ε₁ rises through zero and ε₂, with the free electrons' part, is 0.43.", "Up to 8 eV, the mean ε₂ of the transitions between bands has local peaks of 69 at 0.5 eV and 5.9 at 6.0 eV. For light polarised across c, the ε₂ of the transitions between bands is already over 1 at 0.3 eV, the lowest energy that is looked at, so no onset is given. A clear window, in which it stays under 1 just above the plasmon, is looked for only where the plasmon lies under 5 eV.", "At 633 nm, depending on the polarisation, it reflects 79% across c and 82% along c, a contrast of 3 points.", "The absorption of a small sphere of it in water has no strong, clear peak between 0.5 and 5 eV, but rises to 120 μm² per μm³ by 5 eV. The sphere's plasmon needs ε₁ near −3.5 and a small ε₂.", "The remaining notes are on the crystal's structure and ground state.", "Another structure of this formula, one built by analogy with a form of AuSb₂, in space group Pa-3, lies 19 meV per atom below the crystal."]}, "run_times": {"this_property": ["r²SCAN+rVV10 single point with independent-particle optics (3 atoms, 972 k-points, 47 bands, k·p interpolation between the k-points): 49 s on 4 vCPUs (Intel Xeon)."]}}